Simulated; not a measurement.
{"title": "Diffusion of Al through Nb₄N₃, by Nb vacancies", "series": ["Al in conducting nitrides, on a metal's site", "Guests in Nb₄N₃, on the Nb site"], "method": "Plane-wave PAW DFT in our DFT code, in a neutral periodic cell of the ideal crystal, of fixed size, at 0 K, with no zero-point energy or spin–orbit coupling. The learned potential PET-OMat-S 1.0 proposed starting structures, and gives none of the values. r²SCAN relaxed them with quicker settings: a 2×2×2 k-mesh, a smearing of 0.2 eV, coarser grids, larger cores for a host's late metals, and plane waves that fade out around 390 eV. r²SCAN's energies are single points at those structures, on a 6×6×6 mesh (interpolated from a coarser one) with that cutoff at 510 eV and a search for lower electronic and magnetic states, and are extrapolated from a smearing of 0.1 eV to none. PBEsol, RPBE and optB86b-vdW gave single points on the coarse mesh, with spin only where r²SCAN has moments and with those structures stretched to each one's own lattice, and take r²SCAN's correction for the mesh. HSE06 did likewise at r²SCAN's lattice, for r²SCAN's lowest form and highest saddle alone, though a hybrid on so coarse a mesh is unreliable in a conductor.", "search": "The potential found 19 forms and tried 63 paths between them. r²SCAN then made 16 relaxations, screened the saddles that could matter by single points, and made 10 climbing-image elastic bands, from bent starts. No saddle's vibrations were calculated. The search allows one vacancy, within 5.5 Å of the guest, and at most one host atom on a wrong site, so it leaves out clusters of vacancies. This is diffusion through the perfect lattice, while in a real film grain boundaries are often much faster.", "definitions": "The migration barrier is the highest saddle of the lowest path found on which the guest can travel without end, over the defect's lowest form. The pair has to travel as a whole, so the vacancy must also get round the guest, or leave it and come back. A binding energy is positive where the two attract. The activation energies are the highest saddle over the lone guest on its site, with and without the cost of making the vacancy, and hold at low temperature while few guests are paired. But where a vacancy costs less than the binding energy, most guests on these sites are paired in equilibrium, so the one with equilibrium vacancies counts from the pair, and equals the migration barrier. Clusters aren't allowed for. A guest that prefers another sort of site has to pay that difference too. A removed host atom goes to a reservoir at either of two limits. Each is where the host meets that pure element (body-centred cubic Nb; N₂ gas) or, if that comes first, where the other element's vacancies cost nothing. Each method has its own limits, which are named as in r²SCAN. These are outer bounds, which ignore antisites, the host's other compounds and any that the guest would form. A relaxation volume is by how much the defect would swell the crystal at a fixed shape (which the bulk modulus also assumes), and directions are on the conventional cell's three axes.", "known_errors": "Against measurements, the main method's activation energies with equilibrium vacancies, taken at a pure element's chemical potential or midway between the two and not at these records' narrower limits, were 51% off on average (2.25 eV, and at worst 101% too high, for Mo in MoSi₂) for 10 cases in TiC, ZrC, NbC, NiAl, MoSi₂, TiSi₂, CoSi₂ and TiN, and 9 were too high. That misses our mark for the values. The other functionals erred alike. The cell's size and the search's limits explain a part. The rest, which wasn't tested, is probably that real samples are off stoichiometry, and diffuse by clusters of defects or along boundaries. So diffusion in a real film may be many decades faster. The barrier wasn't checked apart from the other terms. In tests, a final mesh 1.6 times as dense moved 9 barriers by 0.01 eV on average (0.4% of their size, and 0.03 eV at most), and 21 vacancies' formation energies by 0.03 eV on average (1.4% of their size, and 0.13 eV at most). Cells of twice the size moved 14 barriers by 0.09 eV on average (3.0% of their size, and 0.39 eV at most), and 12 vacancies' formation energies by 0.07 eV on average (2.3% of their size, and 0.29 eV at most). VASP in our DFT code's place moved 7 barriers by 0.01 eV on average (0.3% of their size, and 0.02 eV at most), and 4 vacancies' formation energies by 0.01 eV on average (0.3% of their size, and 0.02 eV at most). The search can miss a lower path or form. Of 53 routes that a test searched again, twice as hard and with other potentials, 4 ended with a saddle or a resting form over 0.1 eV lower, and 2 with one that much higher, by up to 23% of the barrier. Binding energies are less sure in proportion. The denser mesh moved 7 of them by 0.03 eV on average (9% of their size, and 0.06 eV at most), and the larger cells moved 10 by 0.04 eV (10%, and 0.14 eV at most).", "host": {"name": "Nb₄N₃", "structure": "Nb₄N₃ type, which is rock salt with ordered vacancies on a quarter of the nitrogen sites", "space_group": "I4/mmm (139)", "r²SCAN lattice constants, Å": [4.396, 4.396, 8.615], "r²SCAN bulk modulus, GPa": 299, "supercell": "112 sites, at least 12.31 Å from their images", "formation energy, eV per atom": {"r²SCAN": -1.13, "PBEsol": -1.17, "RPBE": -0.84, "optB86b-vdW": -1.16}, "r²SCAN mean Bader charges, e": {"Nb": 1.36, "N": -1.82}, "r²SCAN chemical potentials, in eV from the pure elements'": {"Nb-rich (where N vacancies cost nothing)": {"Nb": -0.1, "N": -2.51}, "N-rich (where Nb vacancies cost nothing)": {"Nb": -1.73, "N": -0.34}}}, "values": {"migration barrier, eV": {"r²SCAN": 3.53, "PBEsol": 3.4, "RPBE": 3.29, "optB86b-vdW": 3.33, "HSE06": 3.86}, "vacancy's formation energy, eV": {"against pure Nb": {"r²SCAN": 1.73, "PBEsol": 2.21, "RPBE": 1.45, "optB86b-vdW": 2.07}, "Nb-rich (where N vacancies cost nothing)": {"r²SCAN": 1.63, "PBEsol": 2.2, "RPBE": 1.37, "optB86b-vdW": 2.05}, "N-rich (where Nb vacancies cost nothing)": {"r²SCAN": 0.0, "PBEsol": 0.16, "RPBE": 0.0, "optB86b-vdW": 0.04}}, "activation energy with equilibrium vacancies, eV": {"Nb-rich (where N vacancies cost nothing)": {"r²SCAN": 4.97, "PBEsol": 5.45, "RPBE": 4.5, "optB86b-vdW": 5.23}, "N-rich (where Nb vacancies cost nothing)": {"r²SCAN": 3.53, "PBEsol": 3.42, "RPBE": 3.29, "optB86b-vdW": 3.33}}, "binding energy of the lowest pair, eV": {"r²SCAN": 0.19, "PBEsol": 0.15, "RPBE": 0.16, "optB86b-vdW": 0.15}, "activation energy at a fixed concentration of vacancies, eV": {"r²SCAN": 3.34, "PBEsol": 3.26, "RPBE": 3.13, "optB86b-vdW": 3.18}, "the path's highest hop that moves the guest": {"in which": "the guest moves 2.76 Å", "its top over the lowest pair, eV": {"r²SCAN": 1.75, "PBEsol": 1.84, "RPBE": 1.63, "optB86b-vdW": 1.78}}, "directions": "That barrier is for travel within the (0 0 1) plane or any equivalent. A vacancy that goes further than 5.5 Å from the guest wasn't tried, and might open more directions at that barrier.", "migration barrier in all three dimensions (an upper bound), eV": {"r²SCAN": 4.19, "PBEsol": 4.27, "RPBE": 3.91, "optB86b-vdW": 4.13}, "agreement": "r²SCAN, PBEsol, RPBE and optB86b-vdW put the migration barrier from 3.29 to 3.53 eV, a spread of 7% of r²SCAN's value."}, "rates": {"about": "Each is log₁₀ of a rate in s⁻¹, as ν exp(−E/kT) with that functional's energy. ν is 4.3 THz, the frequency in a sine-shaped well of the limiting hop's r²SCAN height, length and mass. That leaves out the entropy and the number of equivalent hops, which can add two or more decades, and an error of 0.1 eV is 0.75 decades at 400 °C.", "one pair's passages over the highest saddle": {"100 °C": {"r²SCAN": -35.1, "PBEsol": -33.3, "RPBE": -31.8, "optB86b-vdW": -32.4}, "400 °C": {"r²SCAN": -13.8, "PBEsol": -12.8, "RPBE": -12.0, "optB86b-vdW": -12.3}, "800 °C": {"r²SCAN": -4.0, "PBEsol": -3.3, "RPBE": -2.8, "optB86b-vdW": -3.0}}}, "the lowest form, in r²SCAN": {"form": "The guest is on a site of Nb, 0.04 Å from its centre. Empty site: Nb (4.2 Å from the guest).", "guest's nearest atoms' distances, Å": {"N": [2.06, 2.06, 2.07, 2.07, 2.07]}, "guest's Bader charge, e": 2.12, "guest's Bader volume, Å³": 6.1, "guest's moment, μB": 0.0, "relaxation volume, Å³": -6.7, "atoms around the guest (x y z from it, Å)": "N 0.00 2.06 0.02; N -2.06 0.00 0.02; N 0.00 -2.07 0.02; N 2.07 0.00 0.02; N 0.00 0.00 2.07; Nb -2.21 0.00 2.18; Nb 0.00 2.20 2.18; Nb 0.00 -2.21 2.18; Nb 2.20 0.00 2.18; Nb -2.20 2.20 0.13; Nb 2.20 2.20 0.13; Nb -2.20 -2.20 0.13; Nb 2.20 -2.20 0.13; Nb 0.00 2.27 -2.15; Nb -2.27 0.00 -2.15; Nb 0.00 -2.27 -2.15; Nb 2.27 0.00 -2.15"}, "the highest saddle, in r²SCAN": {"on a hop in which": "an atom of Nb moves 3.01 Å", "that atom's nearest atoms' distances, Å": {"N": [2.05, 2.37, 2.5], "Nb": [2.62]}, "guest's nearest atoms' distances, Å": {"N": [2.01, 2.06, 2.06, 2.06, 2.1]}, "guest's Bader charge, e": 2.29, "guest's Bader volume, Å³": 5.0, "guest's moment, μB": 0.0, "relaxation volume, Å³": -5.9, "atoms around the guest (x y z from it, Å)": "N -0.02 0.04 2.01; N 2.05 0.05 -0.04; N -2.06 -0.06 -0.01; N 0.15 -2.05 -0.12; N 0.00 2.10 -0.05; Nb -1.46 -2.20 1.14; Nb 2.16 0.09 2.12; Nb -2.20 -0.02 -2.16; Nb -0.01 2.26 2.11; Nb 2.26 -2.14 -0.04; Nb -2.22 0.15 2.17; Nb 2.21 0.04 -2.21; Nb -0.02 -2.17 -2.26; Nb -2.20 2.23 0.02; Nb 2.20 2.26 0.02; Nb 0.00 2.25 -2.21"}, "path": {"about": "Energies here are r²SCAN's with the quicker settings, over form A, which is the lowest with the final ones. These hops can be repeated without end, and each round advances the guest by 2.2 Å along [0 1 0] on average.", "forms": {"A": {"energy, eV": 0.0, "form": "The guest is on a site of Nb, 0.04 Å from its centre. Empty site: Nb (4.2 Å from the guest)."}, "B": {"energy, eV": 0.28, "form": "The guest is on a site of Nb, 0.2 Å from its centre. Empty site: Nb (2.9 Å from the guest)."}, "C": {"energy, eV": 0.89, "form": "The guest is on a site of Nb, 0.22 Å from its centre. Empty site: Nb (2.9 Å from the guest)."}}, "hops": [{"from": "B", "to": "C", "in which": "an atom of Nb moves 3.01 Å", "top, eV": 3.48}, {"from": "C", "to": "B", "in which": "an atom of Nb moves 3.01 Å", "top, eV": 3.48}, {"from": "B", "to": "B", "in which": "the guest moves 2.76 Å", "top, eV": 1.71}]}, "run_times": ["r²SCAN relaxation of the perfect supercell, in our DFT code (112 atoms): 61 s on 16 vCPUs (AMD EPYC).", "r²SCAN single points at the full cutoff, on the fine mesh with a search for lower electronic states, and on the coarse mesh, in our DFT code, 11 runs (111 to 112 atoms): 877 to 1,912 s each on 16 vCPUs (AMD EPYC, Intel Xeon).", "single points in PBEsol, RPBE, optB86b-vdW, in our DFT code, 4 runs (111 to 112 atoms): 123 to 2,273 s each on 8 vCPUs (AMD EPYC, Intel Xeon).", "relaxations of a reference crystal or molecule in each functional, in our DFT code, 8 runs (1 to 7 atoms): 6 to 106 s each on 8 vCPUs (AMD EPYC, Intel Xeon).", "a search for forms and paths with the learned potential PET-OMat-S 1.0, which only proposes structures (111 atoms): 380 s on 8 vCPUs (Intel Xeon).", "a stretch of the search for the lowest path, which is many r²SCAN relaxations and elastic bands, in our DFT code, 2 runs (111 atoms): 2,125 to 3,046 s each on 16 vCPUs (AMD EPYC).", "single points in HSE06, in our DFT code (111 atoms): 45 s on one H200.", "a search for single sites' forms with the learned potential PET-OMat-S 1.0, which only proposes structures, 2 runs (111 to 112 atoms): 93 to 933 s each on 4 vCPUs (AMD EPYC).", "r²SCAN relaxations of one site, in our DFT code, 2 runs (111 to 112 atoms): 290 to 590 s each on 8 vCPUs (AMD EPYC, Intel Xeon)."]}